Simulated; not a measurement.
{"formula": "CaB4S7", "space_group": "Pmn2_1", "property": "point defect", "of": {"defect": "Er on Ca's site"}, "method": {"name": "r²SCAN supercell at one k-point, searched from several starting structures in PBEsol, corrected for its size, and set against HSE06's band edges, with the 4f electrons of Er held in the core, as many as Er³⁺ has", "program": "VASP 6.6.1, with our DFT code for the band edges and the permittivity, and pydefect 0.10.1 for the correction", "known_error": "This sort of defect wasn't checked systematically, but donors' levels deeper than 0.1 eV were 0.4 eV from measured ones on average, and anion vacancies' 0.6 eV; any level at which the 4f shell of Er gains or loses an electron is missing, and so is any charge that needs one; formation energies were 0.5 eV off for Schottky and Frenkel pairs, nearly all in halides, and a like calculation of neutral oxygen vacancies was 0.8 eV off."}, "notes": ["Charges from +1 to −3 were calculated, in a supercell of 96 atoms whose images lie 10.9 Å apart. There, at one mean-value k-point, away from Γ, VASP relaxed 19 defect structures with PBEsol, and then, with r²SCAN, the best at each charge that the defect held. A relaxation stops, often at its first step in the second functional, once it is predicted to gain under 4 meV more in the first or 8 meV in the second, and that gain is counted. One that runs out of steps may have up to 50 meV left. The size correction (after Kumagai and Oba) uses a static permittivity of 11.1 to 17.9 by axis.", "The remaining notes are on the crystal's structure and ground state.", "The gap in r²SCAN is typically 20 to 30% too narrow, by our tests."], "caution": "Some of these results are doubtful; see the notes after them.", "values": {"host_band_gap_eV": 3.77, "stable_charges": [1, -1, -2], "transition_levels": [{"charges": "+1/-1", "above_valence_band_eV": 2.66, "below_conduction_band_eV": 1.11}, {"charges": "-1/-2", "above_valence_band_eV": 3.62, "below_conduction_band_eV": 0.15}], "formation_energy_with_fermi_level_at_valence_band_top_eV": {"+1": -0.56, "-1": 4.77, "-2": 8.39}, "formation_energy_with_fermi_level_in_mid_gap_eV": 1.33, "growth_for_these_energies": {"favours_the_defect": "most", "chemical_potentials_from_elements_at_0_K_eV": {"Er": -5.17, "Ca": -4.34}, "in_equilibrium_with": ["the phases into which the crystal would decompose, in its place", "solid B₂S₃ from our own calculations", "solid CaS from the Materials Project", "solid BS from our own calculations", "solid CaEr₂S₄ from the Materials Project"]}, "unpaired_electrons_outside_4f_shells": {"+1": 0, "-1": 0, "-2": 1}}, "structure": {"cell": {"a": 13.165, "b": 5.469, "c": 5.27}, "sites": [["Ca", "2a", 0, 0.1569, 0], ["B", "4b", 0.1228, 0.6694, 0.3721], ["B", "4b", 0.2475, 0.1744, 0.389], ["S", "2a", 0, 0.8238, 0.4878], ["S", "4b", 0.1232, 0.3328, 0.4668], ["S", "4b", 0.1255, 0.7124, 1.0106], ["S", "4b", 0.2402, 0.8385, 0.5111]], "relaxed_in": "r²SCAN", "starting_structure": "a calculated one from the Alexandria database"}, "ground_state": {"method": "r²SCAN", "program": "our DFT code", "energy_above_hull_meV_per_atom": 43, "magnetic_order": "none"}, "notes_on_the_results": {"notes": ["Aligned by the mean electrostatic potential, HSE06's valence-band top lies 0.44 eV below r²SCAN's, and its conduction-band bottom 0.23 eV above r²SCAN's, whose gap is 3.11 eV with the supercell's settings. Unless it is said below, a deep level stays put while those edges move, so its depth changes by that edge's shift.", "The level (+1/−1) takes more than one electron at once (negative U), and there the charge 0 lies 0.32 eV higher with its electron self-trapped (and its self-interaction taken out).", "At a charge of +1, it has 10 S at 2.76 to 3.58 Å, where Ca had 12 S at 2.94 to 3.46 Å (of which 2 S are now 3.59 Å away), and lies 0.3 Å off the site. At a charge of −1, it has 9 S at 2.72 to 3.46 Å and 2 B at 2.76 Å, where Ca had 12 S at 2.94 to 3.46 Å (of which 3 S are now 3.66 to 3.82 Å away), and lies 0.5 Å off the site, and 2 B atoms have moved 0.9 to 1.0 Å towards the defect's site. At a charge of −2, with one unpaired electron and 54% of the atoms' spin on one Er, it has 9 S at 2.71 to 3.50 Å and 2 B at 2.76 Å, where Ca had 12 S at 2.94 to 3.46 Å (of which 3 S are now 3.71 to 3.94 Å away), and lies 0.6 Å off the site, and 2 B atoms have moved 1.0 Å towards the defect's site.", "These energies put the crystal 43 meV per atom above its competing phases of other formulas, so it is taken as level with them, which narrows the chemical potentials' range or fixes them.", "The following capture's numbers are only for information, and aren't settled, since one of its two states is never stable. At a charge of 0 the defect can capture a hole from the valence-band top, which frees 2.98 eV. The atoms then move, by 2.1 amu^½ Å in mass-weighted distance, and give 0.21 eV to phonons, so the emission peaks at 2.77 eV. Of that relaxation, 0.13 eV is the correction for the cell's size, mostly for the ions' polarisation beyond it. The motion and its forces are only those within the cell. By the forces that set off that motion, the phonons' mean energy is 49 meV, and so the Huang–Rhys factor is 4.4. That makes the band 0.24 eV wide at half its height in the cold, and 0.28 eV at 300 K. The two states' parabolas cross 8.9 eV up, which is the classical barrier to capture without light. Any error in HSE06's gap passes into these energies. This capture is at the level (+1/0), 2.98 eV above the valence-band top and 0.79 eV below the conduction-band bottom. That isn't among the levels above, since the state at a charge of 0 misses being stable by 0.32 eV where it comes nearest. In that state the electron traps itself. 70% of its orbital is on one Er. The Er's 12 bonds to S, of 2.76 to 3.59 Å, change by between −0.07 and +0.16 Å.", "The 4f electrons of Er are held in the core, so any band edge, level or trapping that they would bring is left out. That near the conduction-band bottom, and at so high a charge, (−1/−2) may not lie in the gap at all, given the error of the correction for the cell's size.", "With the Fermi level at the valence-band top, the formation energy is 2.42 eV at a charge of 0. By these runs that charge is never stable.", "With the Fermi level less than 0.56 eV above the valence-band top its energy is below zero, so it would form until it had pushed the Fermi level back.", "The level (−1/−2) lies inside r²SCAN's own conduction band, and would leave the gap if it moved with that edge to HSE06's. This Er has its usual valence at a charge of +1, so at −1 and −2 the last electrons may be trapped on the host's atoms beside it. Only the nearest neighbours are listed, so longer bonds may be left out. HSE06 often makes so wide a gap too narrow, by a few tenths of an eV or, in the widest, by over 2 eV, so levels may lie further from one edge or both than is given, and one just inside the true gap may be missed. The edges' error also passes into the formation energies of charged states, and of those with a shallow or localised carrier."]}, "run_times": {"this_property": ["Our DFT code, r²SCAN single point (24 atoms, 36 k-points): 22 s on 4 vCPUs (Intel Xeon).", "Our DFT code, HSE06 single point with band energies (24 atoms, 18 k-points, bands at 6 k-points): 99 s on 16 vCPUs (AMD EPYC).", "Our DFT code, r²SCAN single point with band energies (24 atoms, 64 k-points, bands at 4 k-points): 52 s on 4 vCPUs (Intel Xeon).", "Our DFT code, r²SCAN DFPT Γ-point phonons, permittivity and Born charges with their ground state (24 atoms, 36 k-points, further k-points of its own for the field's response): 71 s on 16 vCPUs (AMD EPYC).", "Our DFT code, r²SCAN DFPT Γ-point phonons with their ground state (24 atoms, 100 k-points): 90 s on 16 vCPUs (AMD EPYC).", "pydefect, finite-size charge corrections, 25 runs: 3 to 6 s each on 4 vCPUs (AMD EPYC), summing to 93 s.", "Its runs, timed or not, include those on the perfect crystal, and any on an element, but not those behind its hull of competing phases."]}}